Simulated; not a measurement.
{"formula": "MgCd3O4", "space_group": "P-43m", "property": "point defect", "of": {"defect": "F on O's site"}, "method": {"name": "HSE06 supercell at one k-point, with the atoms held where r²SCAN left them after a search in PBEsol, and corrected for its size", "program": "VASP 6.6.1, with our DFT code for the band gap and the permittivities, and pydefect 0.10.1 for the correction"}, "notes": ["Charges from +1 to −1 were calculated, in a supercell of 64 atoms whose images lie 9.9 Å apart. There, at one mean-value k-point, away from Γ, VASP relaxed ten defect structures with PBEsol, and then, with r²SCAN, the best at each charge that the defect held. A relaxation stops, often at its first step in the second functional, once it is predicted to gain under 4 meV more in the first or 8 meV in the second, and that gain is counted. One that runs out of steps may have up to 50 meV left. The size correction (after Kumagai and Oba) uses a static permittivity of 9.4.", "Only the nearest neighbours are listed, so longer bonds may be left out.", "A shallow level's depth isn't the hybrid's own, since the model takes its mass and permittivity from the study in r²SCAN.", "The remaining notes are on the crystal's structure and ground state.", "The gap of an oxide of Zn, Cd, In or tetravalent Sn in r²SCAN is often half the real one."], "caution": "Some of these results are doubtful; see the notes after them.", "structure": {"cell": {"a": 4.938}, "sites": [["Mg", "1a", 0, 0, 0], ["Cd", "3c", 0, 0.5, 0.5], ["O", "4e", 0.2315, 0.2315, 0.2315]], "relaxed_in": "r²SCAN", "starting_structure": "a calculated one from the Alexandria database"}, "values": {"host_band_gap_eV": 1.83, "stable_charges": [1, 0], "transition_levels": [{"charges": "+1/0", "above_valence_band_eV": 1.8, "below_conduction_band_eV": 0.03, "kind": "shallow donor"}]}, "ground_state": {"method": "r²SCAN", "program": "our DFT code", "energy_above_hull_meV_per_atom": 110, "magnetic_order": "none"}, "notes_on_the_results": {"notes": ["VASP then ran HSE06 on two of the defect's structures and on the perfect cell, with the atoms held. Those are the states that were stable in r²SCAN or might become so, and the hybrid hasn't tested any other charge. The valence-band top is the perfect cell's highest level, moved by r²SCAN's step from its k-point to the true top, and the gap of 1.8 eV is HSE06's by our DFT code.", "As the Fermi level rises through the gap, the defect's charge goes from +1 to 0. (+1/0) is shallow: no deeper state of its electron was found, and a hydrogen-like model with a calculated band mass of 0.19 free-electron masses binds it by roughly 0.029 eV. No negative state was found to be stable in the gap.", "Counting from the valence-band top, the study from r²SCAN's energies, in the same gap, has (+1/0) shallow, about 0.029 eV from the conduction-band bottom by a hydrogen-like model.", "At a charge of +1, it has 1 Mg at 1.99 Å and 3 Cd at 2.43 Å, where O had 1 Mg at 1.98 Å and 3 Cd at 2.20 Å.", "In HSE06 some of the charge is in a band at a charge of 0, so that state is left out.", "At a charge of −1 the extra electrons spread widely from each of the search's usual starting structures that settled in PBEsol, whose conduction band lies too low. So four distorted starting structures were relaxed again at a k-point where that band lies 1.30 eV higher. None gave a settled structure with those electrons localised in the gap. A DX centre isn't ruled out.", "These further numbers aren't settled. A state at a charge of 0 isn't counted, since some of the charge is in a band. If it is counted, then by HSE06's own states, at +1 and 0, (+1/0) lies 0.44 eV inside the conduction band. The energy of so spread an electron depends on the cell. At its one k-point, the perfect crystal's lowest empty level lies 0.82 eV above the conduction-band bottom, and the electron gains up to 0.14 eV by exchange with itself.", "The remaining notes are on the crystal's structure and ground state.", "Another structure of this formula, one built by analogy with a form of CaCd₃O₄, in space group Cmmm, lies 49 meV per atom below the crystal."], "on_the_method": {"known_error": "Twenty donors' levels were 0.13 eV from measured ones on average, but the eight deeper than 0.1 eV were 0.3 off and the worst 1.2."}}, "run_times": {"this_property": ["Our DFT code, r²SCAN single point (8 atoms, 5×5×5 k-mesh): 4 s on 4 vCPUs (AMD EPYC 9R45).", "Our DFT code, HSE06 single point (8 atoms, 128 k-points): 15 s on 16 vCPUs (AMD EPYC).", "Our DFT code, HSE06 single point with band energies (8 atoms, 128 k-points, bands at 1 k-point): 24 s on 16 vCPUs (AMD EPYC).", "Our DFT code, r²SCAN single point with band energies (8 atoms, 256 k-points, bands at 4 k-points): 8 s on 4 vCPUs (AMD EPYC).", "Our DFT code, r²SCAN DFPT Γ-point phonons, permittivity and Born charges with their ground state (8 atoms, 256 k-points, further k-points of its own for the field's response): 47 s on 16 vCPUs (AMD EPYC).", "pydefect, finite-size charge corrections, 10 runs: 2 to 3 s each on 4 vCPUs, summing to 21 s.", "Its runs, timed or not, include those on the perfect crystal, and the semilocal search for the defect's structures."]}}